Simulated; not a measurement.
{"formula": "Na3AlAs2", "space_group": "Ibam", "property": "band gap", "method": {"name": "HSE06, without phonons or spin–orbit coupling, but for the values that name the coupling", "program": "dft", "known_error": "In our tests on 150 semiconductors to which it gave 1 to 4 eV, HSE06 missed the measured gap by 0.3 eV on average, and was up to about 1 eV too narrow in ionic ones."}, "notes": ["HSE06's band edges were sought on its k-mesh, at points where the ground state's bands lie at or near their edges, and where its own levels pointed to a narrower gap. So a place that symmetry doesn't fix is usually taken from those bands, and is only rough.", "Coordinates of k are in the reciprocal axes of the conventional cell."], "structure": {"cell": {"a": 6.903, "b": 13.597, "c": 6.158}, "sites": [["Na", "4a", 0, 0, 0.25], ["Na", "8j", 0.1899, 0.3114, 0], ["Al", "4b", 0.5, 0, 0.25], ["As", "8j", 0.2018, 0.6037, 0]], "relaxed_in": "r²SCAN", "starting_structure": "a calculated one from the Materials Project"}, "values": {"band_gap_eV": 1.64, "gap_type": "indirect", "valence_top_at": "near k = (0, 0, 0.5)", "conduction_bottom_at": "Γ", "least_direct_gap_eV": 1.75, "least_direct_gap_at": "Γ", "band_gap_with_spin_orbit_eV": 1.64}, "ground_state": {"method": "r²SCAN", "program": "dft", "energy_above_hull_meV_per_atom": 0, "band_gap_eV": 1.5, "magnetic_order": "none"}, "notes_on_the_results": {"notes": ["Spin–orbit coupling doesn't change the gap in r²SCAN on this structure, and so is taken not to change HSE06's."]}, "run_times": {"this_property": ["HSE06 single point with band energies (12 atoms, 32 k-points, bands at 6 k-points): 20 s on 16 vCPUs (AMD EPYC).", "r²SCAN+SOC single point with band energies (12 atoms, 32 k-points, with a search for the band edges over many further k-points): 27 s on 16 vCPUs (AMD EPYC).", "Together these used 13 vCPU-minutes.", "Of these, the runs added for a study of the band edges with spin–orbit coupling (methods run: r²SCAN+SOC) used 7.2 vCPU-minutes.", "A calculation may also rest on runs that weren't added for it."]}}